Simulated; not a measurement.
{"formula": "KYGeCl6", "space_group": "P-31c", "property": "band gap", "method": {"name": "HSE06, without phonons or spin–orbit coupling, but for the values that name the coupling", "program": "dft"}, "notes": ["HSE06's band edges were sought on its k-mesh, at points where the ground state's bands lie at or near their edges, and where its own levels pointed to a narrower gap. So a place that symmetry doesn't fix is usually taken from those bands, and is only rough.", "Coordinates of k are in the reciprocal axes of the conventional cell."], "structure": {"cell": {"a": 6.899, "c": 12.992}, "sites": [["K", "2b", 0, 0, 0], ["Y", "2c", "1/3", "2/3", 0.25], ["Ge", "2d", "2/3", "1/3", 0.25], ["Cl", "12i", 0.0023, 0.3701, 0.1348]], "relaxed_in": "r²SCAN+rVV10", "starting_structure": "a calculated one from the Alexandria database"}, "values": {"band_gap_eV": 5.16, "gap_type": "indirect, but nearly direct", "valence_top_at": "M", "conduction_bottom_at": "near k = (0.34, 0.26, 0.32)", "least_direct_gap_eV": 5.17, "least_direct_gap_at": "near k = (0.38, 0.22, 0.31)", "band_gap_with_spin_orbit_eV": 5.11}, "ground_state": {"method": "r²SCAN+rVV10", "program": "dft", "energy_above_hull_meV_per_atom": 41, "band_gap_eV": 4.45, "magnetic_order": "none"}, "notes_on_the_results": {"notes": ["At their nearest, the two edges' k-points lie 0.28 Å⁻¹ apart.", "The gap with spin–orbit coupling is HSE06's, less the 0.05 eV that the coupling takes from the gap in r²SCAN on this structure."], "on_the_method": {"known_error": "In our tests on ten ionic halides to which it gave 4 to 6 eV, HSE06 was 1.1 to 2.6 eV narrower than the measured band gap."}}, "run_times": {"this_property": ["HSE06 single point with band energies (18 atoms, 12 k-points, bands at 4 k-points): 56 s on 16 vCPUs (Intel Xeon).", "r²SCAN single point, 2 runs (18 atoms): 10 s (75 k-points) and 19 s (32 k-points) on 4 vCPUs.", "r²SCAN single point with band energies, 3 runs (18 atoms, 32 k-points): from 8 s (bands at 26 k-points) to 9 s (bands at 42 k-points) on 16 vCPUs (AMD EPYC), summing to 25 s.", "r²SCAN+SOC single point with band energies (18 atoms, 32 k-points, with a search for the band edges over many further k-points): 25 s on 16 vCPUs (Intel Xeon).", "Together these used 30 vCPU-minutes.", "Of these, the runs added for a study of the band edges with spin–orbit coupling (methods run: r²SCAN, r²SCAN+SOC) used 15 vCPU-minutes.", "A calculation may also rest on runs that weren't added for it."]}}